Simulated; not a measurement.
{"molecule": "GeMe(OH)2", "what": "The cross section and rate for the ionisation of dihydroxo(methyl)germanium by electrons, with its polarisability, in the gas", "formula": "CH5GeO2", "ligands": {"Me": "methyl", "OH": "hydroxo"}, "about": "Each species is calculated as one molecule in vacuum, in its lowest form found. Molecules are chosen to fill series, and some have never been made.", "series": ["The ions of MMe(OH)2, in the gas", "The ions of Ge(OH)2X, in the gas", "The ions of GeMeX2, in the gas", "The ions of GeMeₙ(OH)2, in the gas", "The ions of GeMe₃₋ₙ(OH)ₙ, in the gas", "The ions of GeMe(OH)ₙ, in the gas"], "method": {"structure": "The lowest form found of the neutral, a doublet, from starts that the learned potential OrbMol-v2 proposed. It was relaxed in ωB97X-D3(BJ), in PySCF.", "cross_section": "The binary-encounter-Bethe (BEB) model of Kim and Rudd (Phys. Rev. A 50, 3954), a formula with no fitted constant, on the binding and kinetic energies of Hartree–Fock orbitals from PySCF 2.15.1. Those are in def2-TZVP. The level with the largest share (96%) of the orbital that ωB97X-D3(BJ)'s ion lacks is moved to ωB97M-V's vertical ionisation energy, as is any that lies above that, and the others keep Hartree–Fock's energies, which are often too deep. The rates depend strongly on those levels, so they're rougher than the peak. It's the total over all the ions that a collision gives, but leaves out excitation followed by autoionisation. Orbitals of like energies are listed together. Atoms beyond Ne have that basis uncontracted, and SBKJC core potentials, after Huo and Kim (Chem. Phys. Lett. 319, 576). Ionisation from those cores is left out.", "on_G₀W₀'s_levels": "The same sum, on ωB97X-D3(BJ)'s orbitals in that basis, with their binding energies from PySCF's G₀W₀ (density-fitted, by analytic continuation), and with no level moved. Each estimates a band of the photoelectron spectrum, without spin–orbit coupling, though beyond about 20 eV a real band often breaks up into satellites. Levels that DFT puts deeper than 40 eV only keep DFT's energies, and are marked so. A level's make-up is Löwdin's, in the free atoms' orbitals. Each spin has levels of its own, which only roughly stand for the ion's multiplets.", "dipole_and_polarisability": "ωB97M-V without its VV10 term, in PySCF, with all electrons in x2c-TZVPPall and diffuse functions. The polarisability is the electronic part alone, from the dipole in small static fields."}, "checks_against_measurements": ["On 13 measured peak cross sections of main-group molecules (etchants, CO2 and halides of Si, Ga, Ge and Sn), BEB on Hartree–Fock's levels is off by a mean of 1.54 Å² (20.6%), and it misses the limits that were set beforehand (20% in values, 50% in their differences, and 85% of those with the right sign). Its mean signed error is -9.8%, and its largest is 3.71 Å². Its differences between related molecules are 38% off, and 10 of the 11 that are clearly not zero have the right sign. On those 13, BEB on G₀W₀'s levels is off by 22.7%, and misses the limits too. On 7 more (alcohols, oxides of nitrogen and C2H2), which are too few to judge, the two are off by 12.5% and 20.6%, or 16.1% and 19.5% with a rough value for SiMe4.", "The rates, and the cross sections away from the peak, aren't checked.", "On 240 measured photoelectron bands up to 20 eV, of 50 small closed-shell molecules with no metal (matched in order), G₀W₀ is off by a mean of 0.24 eV (1.6%) and at most 1.0 eV, which passes the limit of 3% that was set beforehand. On 58 measured first bands of closed shells, many with heavy atoms, G₀W₀ is off by a mean of 0.15 eV (1.3%) and at most 0.5 eV, which passes the limit of 3% that was set beforehand. Radicals' aren't checked.", "On 16 measured polarisabilities (of hydrides, halides, three metallocenes and OsO4), ωB97M-V is off by a mean of 0.31 Å³ (3.6%), which passes the limit of 6% that was set beforehand, as do its trends. It had no case like this one, so this counts as unchecked."], "vertical_ionisation_energy_eV": {"ωB97M-V": 8.09, "PBE0-D3(BJ)": 8.09, "r²SCAN-D4": 8.05, "B2GP-PLYP-D3(BJ)": 8.05, "CCSD(T)": 8.08}, "Hartree–Fock_orbitals_[binding_eV,kinetic_eV,electrons]": [[9.1, 28.6, 1, "moved to the ionisation energy"], [12.0, 38.0, 1], [12.9, 46.4, 1], [13.1, 56.7, 1], [13.4, 55.8, 1], [13.7, 58.2, 1], [14.2, 53.2, 2], [14.6, 50.5, 1], [15.2, 42.5, 1], [15.5, 33.4, 2], [15.6, 27.3, 2], [16.4, 42.6, 1], [18.0, 49.2, 2], [19.5, 39.4, 1], [20.0, 36.4, 1], [25.9, 32.0, 2], [35.4, 71.5, 3], [36.1, 69.5, 1], [305.5, 435.9, 2], [559.1, 794.5, 4]], "BEB_cross_section_Å²": {"10 eV": 0.229, "12 eV": 0.454, "15 eV": 1.05, "20 eV": 2.94, "30 eV": 5.96, "50 eV": 8.61, "70 eV": 9.33, "100 eV": 9.26, "200 eV": 7.56, "500 eV": 4.53, "1000 eV": 2.77}, "its_peak": {"eV": 80, "Å²": 9.39}, "BEB_rate_coefficient_for_Maxwellian_electrons_m³_per_s": {"kT = 2 eV": {"value": 2.8e-16, "with_the_methods'_highest_and_lowest_ionisation_energies": [2.8e-16, 2.8e-16]}, "kT = 3 eV": {"value": 1.8e-15, "with_the_methods'_highest_and_lowest_ionisation_energies": [1.8e-15, 1.9e-15]}, "kT = 5 eV": {"value": 1.1e-14, "with_the_methods'_highest_and_lowest_ionisation_energies": [1.1e-14, 1.1e-14]}, "kT = 10 eV": {"value": 6e-14, "with_the_methods'_highest_and_lowest_ionisation_energies": [6e-14, 6e-14]}}, "on_G₀W₀'s_levels": {"G₀W₀_levels_[binding_eV,kinetic_eV,electrons,make-up]": [[8.3, 32.6, 1, "37% Ge 4p, 24% O 2p"], [11.3, 52.5, 1, "72% O 2p"], [11.6, 55.4, 2, "82% O 2p"], [12.1, 55.1, 2, "84% O 2p"], [12.7, 52.7, 2, "76% O 2p"], [13.1, 47.8, 1, "67% O 2p"], [14.0, 45.5, 1, "45% O 2p, 21% C 2p"], [14.4, 39.1, 1, "35% C 2p, 28% O 2p"], [14.7, 28.3, 3, "53% C 2p, 33% H 1s"], [15.0, 34.1, 1, "32% C 2p, 27% O 2p"], [16.7, 50.2, 2, "69% O 2p"], [18.3, 37.2, 2, "53% O 2p, 24% Ge 4s"], [22.9, 32.7, 2, "50% C 2s, 36% H 1s"], [30.5, 72.0, 3, "73% O 2s"], [31.0, 69.0, 1, "70% O 2s"], [279.6, 435.5, 2, "99% C 1s", "DFT's"], [522.6, 793.9, 4, "100% O 1s", "DFT's"]], "BEB_cross_section_Å²": {"10 eV": 0.176, "12 eV": 0.424, "15 eV": 1.4, "20 eV": 3.7, "30 eV": 7.03, "50 eV": 9.89, "70 eV": 10.6, "100 eV": 10.4, "200 eV": 8.44, "500 eV": 5.03, "1000 eV": 3.06}, "its_peak": {"eV": 78, "Å²": 10.6}, "BEB_rate_coefficient_for_Maxwellian_electrons_m³_per_s": {"kT = 2 eV": 2.9e-16, "kT = 3 eV": 2.1e-15, "kT = 5 eV": 1.4e-14, "kT = 10 eV": 7.1e-14}, "agreement": "Its first level, at 8.30 eV, is 3% above ωB97M-V's vertical ionisation energy. Its peak is 13% above that on Hartree–Fock's levels, and its rate at kT = 3 eV is 16% above theirs."}, "in_ωB97M-V": {"dipole_moment_D": 2.02, "mean_polarisability_Å³": 8.4}, "atoms_in_ωB97X-D3(BJ)_Å": "Ge 0.000 0.000 0.000; C 0.914 -0.589 1.636; H 1.461 0.274 2.021; H 0.175 -0.916 2.367; H 1.605 -1.404 1.420; O -1.045 1.340 0.533; H -1.210 1.972 -0.173; O 1.141 0.818 -1.122; H 1.586 0.220 -1.728", "run_times": ["ωB97X-D3(BJ) relaxations of a neutral species, with its vibrations, and its single points in four functionals and with spin–orbit coupling, and its ions at that structure, its Hartree–Fock orbitals and its dipole in small fields, in PySCF (9 atoms): 441 s on 4 vCPUs (AMD EPYC).", "ωB97X-D3(BJ) single points of a neutral and its cation, with the neutral's Hartree–Fock orbitals and G0W0 levels, in PySCF (9 atoms): 73 s on 4 vCPUs (Intel Xeon)."]}